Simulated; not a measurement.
{"formula": "Y8Si11", "space_group": "Imm2", "property": "orbital make-up of the electronic states", "method": {"name": "r²SCAN, with Löwdin's projections of the states", "program": "our DFT code", "known_error": "In our tests on 61 crystals, our DFT code and VASP agreed within 0.05 eV on a centre and 1 point on a share nine times in ten, but another choice of orbitals often changes a share by 10 to 60% of itself, and typically moves a centre by 0.1 eV, or by 0.3 for an early metal's d and 0.7 for a metal's p."}, "notes": ["Our DFT code projects the states on free atoms' orbitals, made orthogonal by Löwdin's method, and our own script averages over energy, so counts and shares are approximate.", "A shell's centre is the mean energy of the middle 80% of its filled states, over all its element's atoms, and its marks are the means around their 10% and 90% points. Its count includes its share of the bonds, so a formally empty shell has one too.", "Energies are from the Fermi level, and states are counted down to −17 eV. A shell may have gaps between its marks, so its centre is a mean and needn't be a level. Weight in a distant band can pull a mark far out, and the centre too.", "Densities of states are of both spins, and are converged to about 5%, except beside narrow peaks and in dips. Those at the Fermi level are averaged over about 0.1 eV, so beside a steep edge they take in its tail.", "The rest of the states lies in shells that aren't named, such as most elements' outer s, or in no orbital, as between the atoms. Most metals' empty p shells aren't projected on, so their neighbours' counts and shares take in part of that weight.", "The d shell of Y is wide enough to take in part of the neighbours' states, so its weight in the filled states and at the Fermi level can be too high."], "values": {"filled_shells": {"Y 4d": {"electrons_per_atom": 2.3, "centre_eV": -2.41, "lower_mark_eV": -7.5, "upper_mark_eV": -0.4}, "Si 3p": {"electrons_per_atom": 2.9, "centre_eV": -3.57, "lower_mark_eV": -7.8, "upper_mark_eV": -1.3}}, "states_at_the_fermi_level_per_eV_per_atom": 0.38, "mean_states_per_eV_per_atom_in_ranges_from_the_fermi_level": {"−1.5 to 0 eV": 0.4, "−0.3 to 0 eV": 0.39, "0 to 0.3 eV": 0.31, "0 to 1.5 eV": 0.42}, "shares_at_the_fermi_level_percent": {"Y 4d": 64, "Si 3p": 26, "the rest": 10}, "states_at_the_fermi_level_per_eV_per_atom_of_its_element": {"Y 4d": 0.58, "Si 3p": 0.17}}, "structure": {"cell": {"a": 4.233, "b": 7.671, "c": 24.01}, "sites": [["Y", "2a", 0, 0, 0], ["Y", "2a", 0, 0, 0.2731], ["Y", "2b", 0, 0.5, 0.0046], ["Y", "2b", 0, 0.5, 0.2754], ["Y", "4d", 0, 0.2503, 0.8717], ["Y", "4d", 0, 0.2565, 0.1437], ["Si", "2a", 0, 0, 0.3973], ["Si", "2a", 0, 0, 0.5912], ["Si", "2a", 0, 0, 0.6893], ["Si", "2b", 0, 0.5, 0.3993], ["Si", "2b", 0, 0.5, 0.6805], ["Si", "4d", 0, 0.247, 0.4595], ["Si", "4d", 0, 0.256, 0.747], ["Si", "4d", 0, 0.2968, 0.5587]], "relaxed_in": "r²SCAN", "starting_structure": "a calculated one from the Open Quantum Materials Database"}, "ground_state": {"method": "r²SCAN", "program": "our DFT code", "energy_above_hull_meV_per_atom": 4, "magnetic_order": "none"}, "notes_on_the_results": {"notes": ["Within 1.5 eV of the Fermi level the density of states, per eV and atom and averaged over about 0.1 eV, is highest (0.59) at the upper end of that range. Within 1.5 eV of the Fermi level it is lowest (0.23) at −0.80 eV."]}, "run_times": {"this_property": ["Our DFT code, r²SCAN single point with density of states (19 atoms, 9×9×9 k-mesh, 16×16×16 k-mesh for the density of states): 5.5 min on 16 vCPUs (AMD EPYC)."]}}